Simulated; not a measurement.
{"formula": "Cu15Zn4In", "space_group": "P4/mmm", "property": "plasma frequency and Fermi velocity", "method": {"name": "r²SCAN", "program": "The DFT code and BoltzTraP2 26.3.1", "known_error": "In our tests on 28 metals, its plasma frequencies missed the measured ones by 13% in the median and were mostly too high, most of all in the magnets Fe and FeSn, at 1.7 and 2.6 times the measured."}, "notes": ["BoltzTraP2 interpolated the bands from 3672 irreducible k-points. The sums over the Fermi surface are at 300 K, without spin–orbit coupling. The plasma frequency is Drude's, unscreened. All electrons are taken to have one mean free path λ, which isn't calculated. Correlations that make electrons heavier are left out."], "structure": {"cell": {"a": 3.681, "c": 18.145}, "sites": [["Cu", "1a", 0, 0, 0], ["Cu", "2e", 0, 0.5, 0.5], ["Cu", "2g", 0, 0, 0.2078], ["Cu", "2g", 0, 0, 0.4027], ["Cu", "4i", 0, 0.5, 0.1096], ["Cu", "4i", 0, 0.5, 0.3052], ["Zn", "2h", 0.5, 0.5, 0.2073], ["Zn", "2h", 0.5, 0.5, 0.4026], ["In", "1c", 0.5, 0.5, 0]], "relaxed_in": "r²SCAN", "starting_structure": "a calculated one from the Alexandria database"}, "values": {"plasma_frequency_eV": 7.84, "rms_fermi_velocity_1e5_m_per_s": 10.2, "resistivity_times_mean_free_path_1e-16_ohm_m2": 8.37, "lowest_plasma_frequency_eV": 7.48, "highest_plasma_frequency_eV": 8.01, "resistivity_times_mean_free_path_along_best_axis_1e-16_ohm_m2": 8.01, "resistivity_times_mean_free_path_along_worst_axis_1e-16_ohm_m2": 9.18}, "ground_state": {"method": "r²SCAN", "program": "dft", "energy_above_hull_meV_per_atom": 15, "magnetic_order": "none"}, "notes_on_the_results": {"notes": ["The plasma frequency is 8.01 eV in the ab plane and 7.48 along c, with a root mean square of 7.84. On their own k-mesh, these sums have 0.28 states per eV and atom at the Fermi level.", "The resistivity times λ is 8.01 × 10⁻¹⁶ Ω m² in the ab plane and 9.18 along c, with a harmonic mean of 8.37."]}, "run_times": {"this_property": ["r²SCAN single point with band energies, 21 runs (20 atoms, 256 k-points): from 11 s (bands at 45 k-points) to 2.8 min (bands at 459 k-points) on 16 vCPUs, summing to 28 min.", "BoltzTraP2, band interpolation and Boltzmann transport, 5 runs (20 atoms, 12 bands): from 14 s (45 irreducible k-points) to 36 s (1,368 irreducible k-points) on 4 vCPUs (AMD EPYC), summing to 2.1 min.", "BoltzTraP2, band interpolation and Boltzmann transport (20 atoms, 12 bands, 3,672 irreducible k-points): 94 s on 32 vCPUs (AMD EPYC).", "Together these used 8.5 vCPU-hours."]}}